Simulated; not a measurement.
{"material": "amorphous Zn₇₈Ga₂₂ oxide", "family": "amorphous oxide semiconductors", "design": {"base": "Zn", "second": "Ga", "second_percent": 22, "third": null, "third_percent": 0, "fourth": null, "fourth_percent": 0}, "nominal_atomic_percent": {"Ga": 10.43, "O": 52.61, "Zn": 36.97}, "method": "One cell of this glass, which learned potentials quenched from the melt and DFT then relaxed. One cell's values scatter about the glass's. Springs kept the hot anions from pairing. So fast a quench leaves more disorder than a real glass has, and the composition may really crystallise or unmix. VASP then calculated the cells in r²SCAN+rVV10 at one k-point, without spin. A cell counts as relaxed if no force is over 0.15 eV/Å. A learned potential proposes how the ions follow a strain or a field, and directions in which it slides are pinned. That can leave one cell's modulus a fifth too high. The moduli are Voigt's averages, an upper bound. Neighbours are counted within 1.32 times the cation's usual distance to its three nearest anions, and their means are over the cations. The mean bond length averages each kind of bond's median. The formation energy is from the elements' crystals and molecules, whose runs had their own cutoff and k-meshes, with no correction. The electrons' responses are plain r²SCAN's. ε∞ is from our DFT code, by perturbation theory on a 3×3×3 mesh, with the cells as VASP had relaxed them. The ions' part of κ is VASP's, with Born charges from a finite field at one k-point. The spectrum is VASP's, of independent electrons on a 3×3×3 mesh, with the empty bands raised by HSE06's shift. Tauc's line is fitted where α is 30,000 to 200,000 per cm, and no gap is given where it ends well below the cells' lowest transitions. The index is at 633 nm, from our DFT code's ε∞, with that spectrum's dispersion.", "check_against_measurements": {"summary": "Against measurements on dense films and bulk glasses of oxides and oxynitrides, this method's mean error, and its root-mean-square error in a change, were: density 1% low and 5% (45 cases); Young's modulus 18% low and 21% (29 cases); index 1% high and 3% (34 cases); dielectric constant κ 3% low and 37% (76 cases); Tauc gap 13% low and 23% (31 cases, and 1 with no value). Over amorphous materials of all sorts, they were 1% high and 2% for 50 bond lengths, and 1% high and 13% for 53 coordination numbers. No formation energy or thermal conductivity was compared. Those cases had ε∞ from VASP's finite field at one k-point, so the index and κ with our DFT code's ε∞ haven't been compared with measurements.", "properties": {"density": {"bar": "met", "least_change_taken_as_resolved": "12%"}, "Young's modulus": {"bar": "missed, with an error in a change of 21% (23% among films), against a bar of 11% and 64% for predicting no change", "least_change_taken_as_resolved": "26%"}, "refractive index": {"bar": "missed, with an error in a change of 4.1% among films, against a bar of 3.5% and 19% for predicting no change", "least_change_taken_as_resolved": "7%"}, "dielectric constant κ": {"bar": "missed, with an error in a change of 37% (45% among films), against a bar of 15% and 90% for predicting no change", "least_change_taken_as_resolved": "57%"}, "mean bond length": {"bar": "missed, with an error in a change of 2.7% among films, against a bar of 2% and 22% for predicting no change", "least_change_taken_as_resolved": "4%"}, "mean coordination number": {"bar": "missed, with an error in a change of 13% (15% among films), against a bar of 10% and 69% for predicting no change", "least_change_taken_as_resolved": "17%"}}}, "atoms_in_the_cell": {"Ga": 10, "O": 52, "Zn": 37}, "density_g_per_cm3": 5.432, "youngs_modulus_gpa": 96.338, "mean_coordination": 4.128, "mean_bond_length_angstrom": 1.953, "formation_energy_ev_per_atom": -1.658, "static_dielectric_constant": 11.481, "refractive_index": 2.065, "bulk_modulus_gpa": 104.85, "shear_modulus_gpa": 35.764, "electronic_dielectric_constant": 4.037, "hse06_gap_between_levels_at_gamma_ev": 2.722, "failures": [], "structure_from_the_learned_potential": {"cubic_cell_side_angstrom": 10.668, "positions_angstrom": {"Ga": [[10.051, 9.909, 6.726], [10.229, 5.295, 8.044], [5.483, 3.934, 7.106], [7.538, 0.275, 4.108], [9.043, 5.545, 10.635], [10.612, 0.088, 9.532], [5.363, 2.436, 2.347], [0.04, 4.097, 4.962], [6.711, 9.007, 6.469], [5.588, 1.813, 9.881]], "O": [[6.816, 8.712, 1.854], [3.065, 8.803, 7.822], [9.026, 0.727, 8.819], [4.39, 0.78, 1.971], [6.606, 2.435, 8.443], [2.082, 7.412, 10.431], [10.195, 6.498, 9.595], [0.104, 5.9, 4.635], [4.939, 6.689, 3.727], [5.121, 8.897, 10.384], [1.216, 6.107, 7.508], [3.969, 1.152, 9.196], [1.625, 2.507, 1.201], [10.667, 0.86, 6.237], [6.69, 4.077, 2.669], [6.501, 9.533, 4.721], [6.846, 1.406, 2.834], [5.265, 3.061, 0.505], [4.098, 3.496, 3.278], [5.979, 7.379, 6.671], [5.702, 5.068, 8.52], [8.919, 10.39, 2.957], [9.847, 4.863, 1.454], [8.929, 6.414, 7.272], [9.447, 2.166, 1.168], [2.284, 2.919, 6.991], [10.142, 3.782, 6.772], [6.014, 10.18, 7.772], [8.434, 9.1, 7.126], [7.837, 1.127, 5.71], [9.484, 4.042, 9.416], [8.285, 8.745, 10.176], [10.358, 7.983, 2.235], [3.025, 0.423, 5.634], [7.049, 4.364, 6.145], [0.86, 1.682, 9.334], [0.182, 9.284, 8.359], [2.872, 8.684, 2.077], [4.907, 2.384, 6.292], [2.236, 4.213, 9.696], [2.848, 7.647, 5.101], [7.941, 6.749, 4.116], [7.296, 5.94, 0.027], [0.152, 10.178, 0.569], [4.418, 5.923, 0.828], [1.986, 5.647, 2.325], [3.969, 4.931, 6.362], [1.163, 0.154, 3.286], [1.481, 3.134, 4.356], [9.108, 3.608, 4.19], [10.577, 8.612, 5.438], [6.717, 0.568, 10.662]], "Zn": [[8.578, 3.541, 2.302], [10.528, 9.383, 3.638], [3.402, 3.367, 5.216], [2.613, 4.668, 7.841], [1.216, 7.0, 5.781], [8.061, 0.902, 1.372], [7.358, 4.96, 4.291], [3.049, 7.104, 3.206], [8.453, 2.515, 8.967], [0.064, 6.123, 2.65], [2.956, 10.527, 2.684], [2.448, 5.538, 0.366], [7.517, 10.199, 9.126], [8.4, 2.922, 5.888], [2.253, 3.685, 2.575], [2.623, 2.306, 10.135], [3.838, 7.798, 0.557], [4.507, 6.658, 5.681], [8.789, 8.894, 1.466], [5.659, 4.861, 10.41], [5.071, 5.19, 2.531], [2.973, 9.306, 6.003], [0.16, 3.259, 0.071], [9.255, 7.959, 8.687], [1.388, 1.194, 4.927], [6.307, 1.195, 6.843], [6.669, 7.73, 0.105], [0.56, 2.237, 7.505], [7.061, 6.004, 7.492], [0.334, 1.078, 1.785], [9.188, 7.111, 5.437], [1.126, 8.533, 1.007], [1.639, 7.798, 8.615], [4.375, 9.684, 8.804], [6.499, 7.882, 3.562], [3.452, 1.39, 7.263], [5.583, 10.121, 1.286]]}}, "structure_relaxed_by_dft": {"cubic_cell_side_angstrom": 10.647, "positions_angstrom": {"Ga": [[10.016, 9.903, 6.714], [10.215, 5.285, 8.041], [5.487, 3.917, 7.098], [7.531, 0.269, 4.09], [9.036, 5.542, 10.628], [10.585, 0.086, 9.522], [5.35, 2.434, 2.344], [0.039, 4.089, 4.957], [6.677, 8.986, 6.455], [5.57, 1.809, 9.844]], "O": [[6.809, 8.715, 1.85], [3.03, 8.824, 7.779], [9.005, 0.73, 8.783], [4.37, 0.788, 1.961], [6.594, 2.445, 8.412], [2.094, 7.401, 10.407], [10.199, 6.502, 9.594], [0.1, 5.895, 4.639], [4.93, 6.668, 3.724], [5.118, 8.882, 10.355], [1.223, 6.091, 7.501], [3.949, 1.139, 9.169], [1.632, 2.488, 1.212], [0.003, 0.873, 6.223], [6.678, 4.063, 2.647], [6.474, 9.514, 4.706], [6.838, 1.399, 2.814], [5.225, 3.057, 0.493], [4.092, 3.498, 3.28], [5.954, 7.357, 6.68], [5.677, 5.07, 8.511], [8.921, 10.368, 2.944], [9.852, 4.831, 1.456], [8.916, 6.409, 7.265], [9.421, 2.16, 1.127], [2.281, 2.904, 6.979], [10.12, 3.775, 6.765], [5.972, 10.168, 7.749], [8.396, 9.095, 7.134], [7.849, 1.108, 5.702], [9.458, 4.046, 9.405], [8.272, 8.734, 10.156], [10.344, 7.954, 2.235], [3.047, 0.439, 5.565], [7.051, 4.353, 6.139], [0.861, 1.677, 9.328], [0.18, 9.266, 8.34], [2.874, 8.678, 2.085], [4.901, 2.369, 6.27], [2.189, 4.19, 9.686], [2.841, 7.625, 5.09], [7.923, 6.728, 4.088], [7.282, 5.929, 0.041], [0.124, 10.145, 0.585], [4.408, 5.921, 0.826], [1.982, 5.635, 2.32], [3.962, 4.91, 6.353], [1.158, 0.153, 3.284], [1.483, 3.131, 4.343], [9.086, 3.594, 4.174], [10.542, 8.594, 5.435], [6.708, 0.568, 10.623]], "Zn": [[8.562, 3.519, 2.285], [10.526, 9.349, 3.633], [3.401, 3.355, 5.199], [2.613, 4.651, 7.831], [1.211, 6.993, 5.782], [8.051, 0.88, 1.351], [7.343, 4.936, 4.279], [3.039, 7.082, 3.2], [8.436, 2.511, 8.985], [0.056, 6.102, 2.659], [2.958, 10.514, 2.722], [2.436, 5.527, 0.361], [7.495, 10.172, 9.085], [8.399, 2.909, 5.89], [2.252, 3.679, 2.571], [2.622, 2.28, 10.137], [3.838, 7.796, 0.572], [4.494, 6.636, 5.677], [8.796, 8.879, 1.452], [5.652, 4.85, 10.396], [5.065, 5.185, 2.518], [2.967, 9.301, 5.948], [0.19, 3.276, 0.068], [9.242, 7.944, 8.671], [1.381, 1.209, 4.912], [6.304, 1.186, 6.81], [6.661, 7.719, 0.11], [0.555, 2.234, 7.506], [7.056, 5.997, 7.502], [0.318, 1.082, 1.797], [9.16, 7.089, 5.42], [1.13, 8.513, 1.005], [1.637, 7.787, 8.596], [4.346, 9.66, 8.79], [6.475, 7.866, 3.544], [3.443, 1.373, 7.236], [5.567, 10.113, 1.278]]}}, "run_times": ["melt and quench on the learned potential PET-MAD-S 1.6, 6 runs (95 to 99 atoms): 1,985 to 2,917 s each on 16 vCPUs (AMD EPYC, Intel Xeon).", "r²SCAN response to a field in our DFT code, 4 runs (97 to 99 atoms): 24 to 30 s each on one H100."]}